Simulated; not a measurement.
{"material": "amorphous As₃₅Sb₆Te₅₉", "family": "selector and phase-change alloys", "design": {"base": "Te", "second": "Sb", "second_percent": 6, "third": "As", "third_percent": 35, "fourth": null, "fourth_percent": 0}, "nominal_atomic_percent": {"As": 35.0, "Sb": 6.0, "Te": 59.0}, "method": "A learned potential (a NEP) cooled 6 melts of about 100 atoms (starting temperature 1200 K) at 0.7 K/ps, under 0.3 GPa, and another, PET-MAD, annealed them. r²SCAN+rVV10 then relaxed each glass's atoms and volume at 0 K. The melts were cooled under a load, which was chosen to bring six trial glasses near their measured densities. So fast a quench leaves more disorder than a real glass has, and the composition may really crystallise or unmix. VASP then calculated the cells in r²SCAN+rVV10 at one k-point, without spin. A cell counts as relaxed if no force is over 0.15 eV/Å. A learned potential proposes how the ions follow a strain or a field, and directions in which it slides are pinned. That can leave one cell's modulus a fifth too high. The moduli are Voigt's averages, an upper bound. Neighbours are counted within 0.4 Å of the sum of their covalent radii but not across four-membered rings, and their means are over the atoms. The mean bond length averages each kind of bond's median. The formation energy is from the elements' crystals and molecules, whose runs had their own cutoff and k-meshes, with no correction. The electrons' responses are plain r²SCAN's. The spectrum is of independent electrons on a finer mesh, with the empty bands raised by HSE06's shift. Tauc's line is fitted where α is 100,000 to 400,000 per cm. The index is at 1550 nm, from that spectrum alone. The index leaves out the defects' absorption, below the Tauc gap or under 0.25 eV in r²SCAN. A nearly gapless cell's index can be a fifth from the others'.", "check_against_measurements": {"summary": "Against measurements on chalcogenide films and glasses, this method's mean error, and its root-mean-square error in a change, were: density 3% low and 4% (32 cases, and 1 with no value); Young's modulus 14% low and 20% (32 cases); index 7% high and 11% (18 cases); dielectric constant κ 4% high and 24% (8 cases, and 2 with no value); Tauc gap 22% low and 29% (27 cases). Over amorphous materials of all sorts, they were 1% high and 2% for 50 bond lengths, and 1% high and 13% for 53 coordination numbers. Between like materials the Tauc gap did no better than predicting no change. There were too few cases to judge dielectric constant κ. No formation energy or thermal conductivity was compared.", "properties": {"density": {"bar": "met", "least_change_taken_as_resolved": "10%"}, "Young's modulus": {"bar": "missed, with an error in a change of 20%, against a bar of 13% and 44% for predicting no change", "least_change_taken_as_resolved": "22%"}, "refractive index": {"bar": "missed, with an error in a change of 11%, against a bar of 3.5% and 22% for predicting no change", "least_change_taken_as_resolved": "13%"}, "mean bond length": {"bar": "missed, with an error in a change of 2.7% among films, against a bar of 2% and 22% for predicting no change", "least_change_taken_as_resolved": "4%"}, "mean coordination number": {"bar": "missed, with an error in a change of 13% (15% among films), against a bar of 10% and 69% for predicting no change", "least_change_taken_as_resolved": "17%"}}, "failed": {"Tauc gap, between like materials": "an error in a change of 29%, against a bar of 9% and 24% for predicting no change"}}, "remarks": ["Tauc's line is fitted to the cells' mean r²SCAN spectrum of independent electrons, raised by that much, where α is 100,000 to 400,000 cm⁻¹."], "density_g_per_cm3": {"mean": 5.508, "standard_error": 0.023, "cells": 6}, "youngs_modulus_gpa": {"mean": 19.446, "standard_error": 0.843, "cells": 6}, "refractive_index": {"mean": 4.819, "standard_error": 0.127, "cells": 4}, "tauc_gap_ev": {"mean": 0.571, "standard_error": 0.029, "cells": 4}, "mean_coordination": {"mean": 2.503, "standard_error": 0.016, "cells": 6}, "mean_bond_length_angstrom": {"mean": 2.699, "standard_error": 0.005, "cells": 6}, "formation_energy_ev_per_atom": {"mean": 0.103, "standard_error": 0.002, "cells": 6}, "reuss_lower_bound_on_youngs_modulus_gpa": 15.948, "neighbours": {"As": {"As": {"number": 1.324, "median_distance_angstrom": 2.503}, "Sb": {"number": 0.052, "median_distance_angstrom": 2.719}, "Te": {"number": 1.619, "median_distance_angstrom": 2.654}}, "Sb": {"As": {"number": 0.306, "median_distance_angstrom": 2.719}, "Te": {"number": 2.972, "median_distance_angstrom": 2.895}}, "Te": {"As": {"number": 0.96, "median_distance_angstrom": 2.654}, "Sb": {"number": 0.302, "median_distance_angstrom": 2.895}, "Te": {"number": 0.87, "median_distance_angstrom": 2.836}}}, "spectrum": {"note": "Near and below the gap it includes the defect states that so fast a quench leaves.", "photon_energy_ev": [0.1, 0.6, 1.1, 1.6, 2.1, 2.6, 3.1, 3.6], "epsilon_2": [0.0, 4.781, 9.431, 16.131, 18.662, 18.339, 16.763, 14.523]}, "notes_on_the_results": {"remarks": ["Cell 1 gave no response to a field. Its gap in r²SCAN is under 0.25 eV, which is too narrow for a finite field.", "Cell 2 gave no response to a field. The electrons didn't reach self-consistency.", "Cell 3 gave no response to a field. Its Born charges missed their sum rule by over 0.1 e an atom, as a stalled run's can, and it is left out.", "Cell 4 gave no response to a field. Its gap in r²SCAN is under 0.25 eV, which is too narrow for a finite field.", "HSE06's highest filled and lowest empty levels at Γ, which may be a defect's, lie 0.35, 0.78, 0.71, 0.37 eV apart in the cells. It puts the six levels on each side of the gap 0.28 eV further apart, on average, than r²SCAN does.", "The cells' own indices are 4.618, 4.811, 5.166, 4.683, and those cells' mean density is 5.508 g/cm³.", "These cells' mean spectrum absorbs at the index's wavelength (α is about 50,000 cm⁻¹), so that figure is the real part."]}, "run_times": ["melt and quench on a learned NEP in LAMMPS, and an anneal on PET-MAD-S 1.6, 6 runs (98 to 102 atoms): 1,138 to 1,209 s each on 4 vCPUs (AMD EPYC).", "r²SCAN+rVV10 relaxation in VASP, 6 runs (98 to 102 atoms): 1,465 to 2,912 s each on 16 vCPUs (AMD EPYC, Intel Xeon).", "r²SCAN response to a field in VASP, with no result, 3 runs: 80 to 17,025 s each on 16 vCPUs (AMD EPYC, Intel Xeon).", "r²SCAN+rVV10 elastic constants in VASP, 6 runs (98 to 102 atoms): 906 to 1,955 s each on 16 vCPUs (AMD EPYC, Intel Xeon).", "HSE06 levels in VASP, 4 runs (98 to 102 atoms): 209 to 349 s each on 16 vCPUs (AMD EPYC, Intel Xeon).", "r²SCAN optical spectrum in VASP, 4 runs (98 to 102 atoms): 495 to 674 s each on 16 vCPUs (AMD EPYC, Intel Xeon).", "r²SCAN response to a field in VASP (98 atoms): 4,490 s on 16 vCPUs (AMD EPYC)."]}